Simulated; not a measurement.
{"formula": "FeCO3", "space_group": "C2/c", "property": "the electronic and static permittivities, Born charges and optical vibrations at Γ", "method": {"name": "the dielectric response, starting from the crystal as relaxed in r²SCAN+U (U = 2.5 eV on Fe)", "program": "our DFT code", "run_in": "PBEsol+U", "as_run": ["Perturbation theory here doesn't take r²SCAN+U with spin, so the crystal was relaxed again in PBEsol+U, with a U of 3.5 eV on Fe. Its cell is then 0.9% smaller, and its gap on the k-mesh is 3.07 eV."], "in_general": "Perturbation theory gives the electronic permittivity and Born charges, without dispersion corrections. Where it can't take the ground state's functional, the crystal is relaxed in another. Harmonic vibrations give the ions' part. Against measurements, r²SCAN's electronic permittivity was typically 5% off (HSE06's 2%), at worst 31% high or 66% low, and the top frequency 3%. Across 120 crystals, r²SCAN's static permittivity was typically 4% off below 20, and 21% above. Our DFT code gives the electrons' response and force constants. A repeat uses VASP. Our own scripts take slopes where VASP gives only forces or Berry phases, impose symmetry and sum rules, find the modes, and apply Gonze and Lee's formulas.", "caveats": ["In our tests on other crystals, without a U, PBEsol's electronic permittivity was typically 10% above measurement, and more at narrow gaps."]}, "notes": ["Our DFT code calculated the response to a field and the vibrations at Γ by perturbation theory in PBEsol+U, for the relaxed crystal, in its magnetic order."], "structure": {"cell": {"a": 8.231, "b": 4.65, "c": 5.779, "beta": 117.69}, "sites": [["Fe", "4c", 0.25, 0.25, 0], ["C", "4e", 0, 0.2483, 0.25], ["O", "4e", 0, 0.5238, 0.25], ["O", "8f", 0.1359, 0.1091, 0.252]], "relaxed_in": "r²SCAN+U (U = 2.5 eV on Fe)", "starting_structure": "a measured one from the Crystallography Open Database"}, "values": {"electronic_permittivity": 3.62, "static_permittivity": 8.3, "refractive_index": 1.902, "birefringence": 0.272, "lowest_optical_vibration_at_Γ_in_cm⁻¹": 170, "highest_vibration_at_Γ_without_the_longitudinal_shift_in_cm⁻¹": 1397, "highest_vibration_at_Γ_with_the_longitudinal_shift_in_cm⁻¹": 1550}, "notes_on_the_results": {"notes": ["Perturbation theory here doesn't take r²SCAN+U with spin, so the crystal was relaxed again in PBEsol+U, with a U of 3.5 eV on Fe. Its cell is then 0.9% smaller, and its gap on the k-mesh is 3.07 eV. In our tests on other crystals, without a U, PBEsol's electronic permittivity was typically 10% above measurement, and more at narrow gaps.", "Electronic permittivity ε∞, with the ions held: 3.98 along b, and from 2.96 to 3.91 in the plane of a and c, with a mean of 3.62. Well below the gap and above the vibrations, the mean gives a refractive index of 1.902, and the birefringence is 0.272.", "Born charges in e, as means over directions: Fe +2.46, C +2.40 (principal values +0.31, +3.39 and +3.49), O1 −1.63 (principal values −2.79, −1.40 and −0.70), O2 −1.61 (principal values −2.68, −1.41 and −0.74).", "Static permittivity, with the ions free and the cell held: 9.13 along b, and from 6.93 to 8.78 in the plane of a and c, with a mean of 8.28. Of the 4.67 that the ions add to the mean, 0.73 comes from the vibration at 293 cm⁻¹ (kinetic energy 62% O and 31% Fe), 0.71 from that at 314 cm⁻¹ (61% O and 33% Fe) and 0.68 from that at 170 cm⁻¹ (50% O and 47% Fe). The polar vibrations' mean frequency, weighted by what each adds and taken over inverse squares, is 236 cm⁻¹.", "Optical vibrations at Γ, without the longitudinal shift, run from 170 to 1397 cm⁻¹, and number 27. The lowest one's kinetic energy is 50% O and 47% Fe, and the highest one's 74% C and 26% O. With the field that a long polar wave brings, the highest frequency in any direction is 1550 cm⁻¹."]}, "run_times": {"this_calculation": ["Our DFT code, PBEsol+U single point, 4 runs (20 atoms, spin-polarised): from 5 s (36 k-points, light settings) to 43 s (54 k-points) on 4 vCPUs (AMD EPYC), summing to 81 s.", "Our DFT code, PBEsol+U single point (20 atoms, 200 k-points, spin-polarised): 31 s on 16 vCPUs (AMD EPYC).", "Our DFT code, PBEsol+U search for the lowest filling of the orbitals, 2 runs (20 atoms, spin-polarised, light settings): 4 s (12 k-points) and 67 s (18 k-points) on 4 vCPUs (AMD EPYC).", "Our DFT code, PBEsol+U relaxation (20 atoms, 54 k-points, spin-polarised, 14 steps): 1.9 min on 16 vCPUs (AMD EPYC).", "Our DFT code, PBEsol+U single point with band energies, 3 runs (20 atoms, 200 k-points, spin-polarised): from 12 s to 23 s (both of those: bands at 25 k-points) on 16 vCPUs, summing to 56 s.", "Our DFT code, PBEsol+U DFPT Γ-point phonons, permittivity and Born charges with their ground state (20 atoms, 48 k-points, spin-polarised): 18 min on 16 vCPUs (Intel Xeon).", "Together these used 5.8 vCPU-hours."]}}